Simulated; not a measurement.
{"formula": "Pr3Mn4Sn4", "space_group": "Immm", "property": "surface energy and work function", "of": {"face": "(1 0 0)", "termination": "Pr3Mn4Sn4, with Pr3Mn4Sn4 at 2.32 Å beneath it as cut"}, "method": {"name": "r²SCAN on a slab", "program": "our DFT code", "known_error": "In our r²SCAN tests on four faces of Fe and Ni, work functions were 0.25 to 1.0 eV too low, and Fe's mean surface energy matched measurement; other magnets' are untested."}, "notes": ["The slab was started in the crystal's magnetic order, and no other was tried at the face.", "The surface stress is rough: in our test on one face of a metal, it went from 0.8 to 1.9 N/m with the mesh and the thickness.", "The moments are sizes, for each element's outermost atoms, however deep those lie. Each is within a sphere whose radius is about 0.4 of its atom's shortest bond, so a change in that bond at the face changes the value by that alone.", "The cut breaks 14.0 Pr–Mn (3.39 to 3.78 Å), 14.0 Pr–Sn (3.26 to 3.35 Å) and 7.0 Mn–Sn (2.79 Å) bonds per nm², for the two new faces together.", "The slab is bare and stoichiometric. A learned potential (PET-OMat) chose its cut and starting positions, from which r²SCAN relaxed it. A reconstruction may have been missed, and no other thickness was tried.", "The values leave out spin–orbit coupling.", "The remaining notes are on the crystal's structure and ground state.", "Pr is calculated as trivalent, with its 4f electrons held in the core, so their moment and levels are left out. Its PAW file is pslibrary's, regenerated with an added f projector that was set by agreement with VASP.", "The ground state's values with spin–orbit coupling are our DFT code's without it, plus the changes that VASP finds in r²SCAN, since our DFT code can't add it with our PAW files that hold 4f electrons in the core.", "r²SCAN can give a metal moments that are too large, or that the real one lacks, and can choose the wrong order.", "r²SCAN's large moments on Mn made several metals' volumes over 5% too large in our tests."], "values": {"surface_energy_J_per_m2": 1.22, "work_function_eV": 3.88, "tensile_surface_stress_averaged_over_directions_N_per_m": 0.9, "outer_atoms_move_out_from_slab_middle_A": {"Pr": {"least": -0.19, "greatest": -0.04}, "Mn": -0.07, "Sn": 0.1}, "moment_within_spheres_of_topmost_atoms_μB": {"Mn": 4.2}, "their_moment_within_spheres_in_the_crystal_μB": {"Mn": 4.02}}, "structure": {"cell": {"a": 4.642, "b": 7.534, "c": 15.182}, "sites": [["Pr", "2a", 0, 0, 0], ["Pr", "4j", 0.5, 0, 0.3742], ["Mn", "8l", 0, 0.3137, 0.3266], ["Sn", "4h", 0, 0.196, 0.5], ["Sn", "4i", 0, 0, 0.2177]], "relaxed_in": "r²SCAN", "starting_structure": "a calculated one from the Materials Project", "slab": {"atoms": 55, "thickness_A": 11.6, "surface_cell": {"a": 7.53, "b": 15.18, "gamma": 90.0}}}, "ground_state": {"method": "r²SCAN", "program": "our DFT code", "energy_above_hull_meV_per_atom": 0, "magnetic_order_without_4f_moments": "antiferromagnetic"}, "run_times": {"this_property": ["The learned potential PET-OMat, first guess at the structure, which DFT may not use (11 atoms): 9 s on 4 vCPUs (AMD EPYC).", "The learned potential PET-OMat, screening and relaxations of candidate slabs, 3 runs (at most 96 atoms): from 43 s (1 face) to 4.3 min (13 faces) on 16 vCPUs (AMD EPYC), summing to 6.0 min.", "Our DFT code, r²SCAN relaxation in a fixed cell, 3 runs (spin-polarised, cell with vacuum): from 77 s (22 atoms, 40 k-points, 6 steps) to 4.8 min (55 atoms, 15 k-points, 5 steps) on 16 vCPUs (AMD EPYC), summing to 7.9 min.", "Our DFT code, r²SCAN single point, 6 runs (spin-polarised): from 2.5 min (22 atoms, 96 k-points, cell with vacuum) to 7.2 min (55 atoms, 32 k-points, cell with vacuum) on 16 vCPUs, summing to 22 min.", "Together these used 9.5 vCPU-hours.", "These runs were for 3 cuts of its faces together."]}}